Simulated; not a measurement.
{"material": "amorphous Si₉₅Na₅ oxide", "family": "silicate glasses and oxynitrides", "design": {"base": "Si", "second": "Na", "second_percent": 5, "third": null, "third_percent": 0, "fourth": null, "fourth_percent": 0, "nitrogen": 0}, "nominal_atomic_percent": {"Na": 1.71, "O": 65.81, "Si": 32.48}, "method": "One cell of this glass, which learned potentials quenched from the melt and DFT then relaxed. One cell's values scatter about the glass's. Springs kept the hot anions from pairing. So fast a quench leaves more disorder than a real glass has, and the composition may really crystallise or unmix. VASP then calculated the cells in r²SCAN+rVV10 at one k-point, without spin. A cell counts as relaxed if no force is over 0.15 eV/Å. A learned potential proposes how the ions follow a strain or a field, and directions in which it slides are pinned. That can leave one cell's modulus a fifth too high. The moduli are Voigt's averages, an upper bound. Neighbours are counted within 1.32 times the cation's usual distance to its three nearest anions, and their means are over the cations. The mean bond length averages each kind of bond's median. The formation energy is from the elements' crystals and molecules, whose runs had their own cutoff and k-meshes, with no correction. The electrons' responses are plain r²SCAN's. The spectrum is of independent electrons on a finer mesh, with the empty bands raised by HSE06's shift. Tauc's line is fitted where α is 30,000 to 200,000 per cm, and no gap is given where it ends well below the cells' lowest transitions. The index is at 633 nm, from ε∞ in a finite field, with that spectrum's dispersion.", "check_against_measurements": {"summary": "Against measurements on dense films and bulk glasses of oxides and oxynitrides, this method's mean error, and its root-mean-square error in a change, were: density 1% low and 5% (45 cases); Young's modulus 18% low and 21% (29 cases); index 1% high and 3% (34 cases); dielectric constant κ 3% low and 37% (76 cases); Tauc gap 13% low and 23% (31 cases, and 1 with no value). Over amorphous materials of all sorts, they were 1% high and 2% for 50 bond lengths, and 1% high and 13% for 53 coordination numbers. No formation energy or thermal conductivity was compared.", "properties": {"density": {"bar": "met", "least_change_taken_as_resolved": "12%"}, "Young's modulus": {"bar": "missed, with an error in a change of 21% (23% among films), against a bar of 11% and 64% for predicting no change", "least_change_taken_as_resolved": "26%"}, "refractive index": {"bar": "missed, with an error in a change of 4.1% among films, against a bar of 3.5% and 19% for predicting no change", "least_change_taken_as_resolved": "7%"}, "dielectric constant κ": {"bar": "missed, with an error in a change of 37% (45% among films), against a bar of 15% and 90% for predicting no change", "least_change_taken_as_resolved": "57%"}, "Tauc gap": {"bar": "missed, with an error in a change of 23%, against a bar of 9% and 39% for predicting no change", "least_change_taken_as_resolved": "26%"}, "mean bond length": {"bar": "missed, with an error in a change of 2.7% among films, against a bar of 2% and 22% for predicting no change", "least_change_taken_as_resolved": "4%"}, "mean coordination number": {"bar": "missed, with an error in a change of 13% (15% among films), against a bar of 10% and 69% for predicting no change", "least_change_taken_as_resolved": "17%"}}}, "atoms_in_the_cell": {"O": 66, "Si": 33}, "density_g_per_cm3": 2.281, "youngs_modulus_gpa": 65.097, "mean_coordination": 4.0, "mean_bond_length_angstrom": 1.621, "formation_energy_ev_per_atom": -2.965, "bulk_modulus_gpa": 28.68, "shear_modulus_gpa": 29.017, "failures": [], "structure_from_the_learned_potential": {"cubic_cell_side_angstrom": 11.332, "positions_angstrom": {"O": [[0.123, 1.228, 4.479], [2.143, 9.719, 6.77], [5.824, 8.677, 8.45], [2.13, 7.407, 2.311], [4.185, 3.102, 5.137], [11.018, 7.075, 3.053], [7.086, 8.813, 6.133], [10.757, 3.359, 6.015], [8.496, 2.64, 1.004], [4.613, 6.43, 1.553], [1.072, 4.964, 2.072], [8.437, 10.271, 4.437], [9.533, 6.194, 10.019], [6.804, 6.813, 11.124], [1.137, 5.089, 7.162], [6.57, 10.931, 9.474], [1.665, 2.594, 2.998], [2.457, 7.214, 6.218], [1.989, 6.933, 8.875], [6.858, 3.722, 5.073], [10.864, 5.799, 5.223], [10.436, 2.993, 2.731], [6.511, 0.915, 1.483], [6.75, 7.844, 2.216], [9.129, 1.327, 5.326], [7.301, 9.363, 0.139], [8.259, 4.438, 2.965], [10.491, 7.876, 8.283], [8.969, 0.59, 2.553], [11.019, 1.172, 7.276], [8.036, 7.231, 7.995], [2.592, 5.898, 11.298], [11.305, 10.327, 8.635], [2.463, 9.189, 4.229], [3.425, 9.594, 1.673], [9.777, 4.894, 0.915], [8.912, 9.715, 9.403], [4.357, 10.749, 7.888], [1.565, 2.72, 0.409], [6.97, 1.128, 3.991], [5.952, 3.175, 2.689], [3.687, 5.401, 7.683], [9.877, 5.336, 7.6], [3.11, 0.553, 5.771], [4.998, 4.81, 11.004], [0.119, 6.841, 0.523], [4.367, 7.213, 10.096], [2.259, 8.607, 10.873], [6.039, 5.708, 3.613], [2.212, 11.308, 0.071], [4.349, 10.037, 10.437], [4.496, 7.95, 3.532], [0.265, 0.873, 1.613], [9.002, 7.479, 0.926], [0.305, 8.359, 5.341], [5.789, 6.634, 6.666], [0.293, 1.155, 10.077], [6.141, 5.665, 8.928], [5.567, 1.445, 6.078], [9.192, 7.826, 4.907], [9.445, 9.776, 6.798], [5.686, 3.872, 7.297], [2.049, 0.571, 8.216], [4.506, 1.038, 3.496], [8.505, 0.295, 11.195], [3.446, 4.024, 1.662]], "Si": [[9.265, 3.745, 1.904], [10.619, 1.764, 5.807], [0.469, 0.526, 8.566], [8.562, 9.162, 5.581], [4.233, 1.445, 5.066], [2.746, 7.179, 10.278], [2.947, 11.061, 7.168], [9.46, 6.628, 8.474], [0.224, 1.833, 2.966], [7.827, 10.416, 10.362], [8.431, 0.504, 4.107], [2.294, 6.178, 7.464], [5.656, 3.071, 5.934], [3.065, 9.915, 0.102], [5.289, 5.395, 7.594], [5.242, 10.082, 9.069], [5.516, 6.971, 2.772], [10.994, 4.868, 6.521], [10.679, 7.27, 4.616], [8.136, 1.08, 1.217], [3.123, 8.554, 2.896], [5.915, 1.557, 2.852], [1.872, 8.617, 5.63], [10.032, 9.43, 8.266], [7.465, 7.9, 0.775], [1.083, 1.158, 0.195], [6.672, 7.831, 7.344], [9.93, 6.351, 0.234], [6.774, 4.275, 3.561], [5.592, 6.165, 10.324], [0.795, 6.561, 1.98], [3.884, 5.251, 0.745], [1.898, 3.601, 1.762]]}}, "structure_relaxed_by_dft": {"cubic_cell_side_angstrom": 11.302, "positions_angstrom": {"O": [[0.114, 1.191, 4.474], [2.114, 9.703, 6.763], [5.798, 8.642, 8.43], [2.141, 7.392, 2.316], [4.174, 3.102, 5.127], [10.983, 7.069, 3.031], [7.048, 8.797, 6.112], [10.739, 3.339, 5.984], [8.48, 2.652, 0.989], [4.616, 6.402, 1.576], [1.08, 4.955, 2.093], [8.404, 10.246, 4.41], [9.512, 6.177, 9.989], [6.806, 6.783, 11.109], [1.125, 5.073, 7.147], [6.56, 10.912, 9.422], [1.668, 2.574, 3.014], [2.447, 7.199, 6.204], [1.984, 6.914, 8.86], [6.85, 3.701, 5.079], [10.834, 5.783, 5.197], [10.418, 2.978, 2.728], [6.48, 0.939, 1.44], [6.747, 7.836, 2.218], [9.086, 1.333, 5.296], [7.267, 9.347, 0.127], [8.254, 4.431, 2.975], [10.471, 7.836, 8.233], [8.934, 0.594, 2.525], [10.966, 1.16, 7.263], [8.009, 7.209, 7.968], [2.597, 5.868, 11.285], [11.282, 10.291, 8.617], [2.452, 9.181, 4.226], [3.435, 9.58, 1.673], [9.766, 4.901, 0.928], [8.89, 9.663, 9.372], [4.338, 10.717, 7.853], [1.552, 2.713, 0.425], [6.934, 1.135, 3.952], [5.936, 3.198, 2.68], [3.674, 5.378, 7.672], [9.832, 5.3, 7.567], [3.078, 0.564, 5.746], [5.009, 4.781, 10.997], [0.147, 6.828, 0.508], [4.364, 7.184, 10.084], [2.257, 8.582, 10.858], [6.045, 5.713, 3.645], [2.211, 11.281, 0.064], [4.346, 10.014, 10.406], [4.497, 7.949, 3.542], [0.265, 0.85, 1.617], [9.004, 7.492, 0.911], [0.29, 8.342, 5.325], [5.77, 6.596, 6.641], [0.276, 1.156, 10.058], [6.134, 5.645, 8.907], [5.546, 1.413, 6.045], [9.146, 7.798, 4.887], [9.421, 9.748, 6.769], [5.666, 3.835, 7.3], [2.037, 0.589, 8.197], [4.471, 1.053, 3.457], [8.495, 0.301, 11.143], [3.448, 3.994, 1.68]], "Si": [[9.253, 3.743, 1.904], [10.577, 1.746, 5.792], [0.457, 0.527, 8.55], [8.525, 9.141, 5.557], [4.205, 1.443, 5.033], [2.742, 7.151, 10.266], [2.927, 11.043, 7.146], [9.43, 6.598, 8.44], [0.228, 1.809, 2.968], [7.811, 10.39, 10.316], [8.392, 0.506, 4.077], [2.284, 6.16, 7.448], [5.645, 3.043, 5.93], [3.065, 9.894, 0.103], [5.274, 5.364, 7.581], [5.228, 10.059, 9.033], [5.517, 6.963, 2.789], [10.96, 4.847, 6.491], [10.637, 7.253, 4.593], [8.109, 1.093, 1.187], [3.123, 8.547, 2.899], [5.882, 1.575, 2.812], [1.854, 8.601, 5.621], [10.012, 9.393, 8.235], [7.458, 7.893, 0.774], [1.075, 1.151, 0.2], [6.643, 7.804, 7.318], [9.922, 6.348, 0.23], [6.77, 4.276, 3.574], [5.594, 6.138, 10.309], [0.805, 6.552, 1.977], [3.89, 5.221, 0.766], [1.895, 3.588, 1.781]]}}, "run_times": ["melt and quench on the learned potential PET-MAD-S 1.6 (with VASP's single points, to correct its pressure), 4 runs (99 to 102 atoms): 4,006 to 8,497 s each on 4 vCPUs (AMD EPYC, Intel Xeon).", "r²SCAN+rVV10 relaxation in VASP, 6 runs (99 to 102 atoms): 302 to 2,303 s each on 16 vCPUs (AMD EPYC, Intel Xeon).", "r²SCAN response to a field in VASP, 4 runs (99 to 102 atoms): 819 to 1,619 s each on 16 vCPUs (AMD EPYC, Intel Xeon).", "r²SCAN response to a field in VASP (again, by damped steps, as the Born charges had missed their sum rule), 3 runs (99 to 102 atoms): 1,059 to 3,161 s each on 16 vCPUs (AMD EPYC, Intel Xeon).", "r²SCAN+rVV10 force constants in VASP, 4 runs (99 to 102 atoms): 757 to 1,441 s each on 16 vCPUs (AMD EPYC).", "r²SCAN+rVV10 elastic constants in VASP, 6 runs (99 to 102 atoms): 1,124 to 2,018 s each on 16 vCPUs (AMD EPYC, Intel Xeon).", "HSE06 levels in VASP, 4 runs (99 to 102 atoms): 102 to 209 s each on 16 vCPUs (AMD EPYC).", "r²SCAN optical spectrum in VASP, 4 runs (99 to 102 atoms): 504 to 681 s each on 16 vCPUs (AMD EPYC, Intel Xeon).", "melt and quench on the learned potential PET-MAD-S 1.6, 2 runs (99 atoms): 2,858 to 9,451 s each on 4 vCPUs (AMD EPYC, Intel Xeon)."]}